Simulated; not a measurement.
{"reaction": "ScCl2I → ScCl2 + I", "what": "Loss of I from dichloroiodoscandium as a radical, in the gas", "about": "Each species is calculated as one uncharged molecule in vacuum, in its lowest form found, whatever its form in a real solid, liquid or vapour. Molecules are chosen to fill series, and some have never been made.", "series": ["Loss of I from MCl2I as a radical, in the gas", "Loss of X from ScCl2X as a radical, in the gas", "Loss of I from ScIZ2 as a radical, in the gas"], "method": {"program": "The DFT code, in Gaussian basis sets, with all electrons and scalar relativity (X2C).", "structures": "Shapes, conformers and spins were searched with the learned potential OrbMol-v2. The lowest few of each spin were then relaxed in PBE0-D3(BJ), which also gave the harmonic vibrations. That used x2c-TZVPPall on C and H, and the energies' basis on other atoms.", "energies": "Single points on those structures, each with a search for lower electronic states, in x2c-TZVPPall (quadruple zeta from K on) with added diffuse functions, and with no counterpoise correction. Open shells are unrestricted, and so is a singlet where that lowers it. Each species has the spin that is lowest in ωB97M-V, which is the main method. ωB97M(2) is a double hybrid. Its second-order term can fail badly for a partly filled d shell, above all in the first row.", "CCSD(T)": "On restricted Hartree–Fock orbitals, in x2c-TZVPPall, plus MP2's change on going to x2c-QZVPPall with added diffuse functions. Hf to Hg instead have cc-pwCVTZ-PP and cc-pwCVQZ-PP, with core potentials. The valence is correlated, with any shells just under it, and the rest is frozen. It isn't extrapolated to a complete basis.", "thermal_terms": "An ideal gas at 1 bar, of rigid rotors with PBE0-D3(BJ)'s unscaled harmonic vibrations. The entropy of modes under about 100 cm⁻¹ is damped by Grimme's formula. Only one conformer counts, so entropies and free energies of floppy molecules are rough. All the methods share these terms, and the spin–orbit shift.", "charges_and_bond_orders": "Intrinsic charges and spin populations come from the DFT code's own form of intrinsic atomic orbitals, and bond orders are Wiberg–Mayer indices in similar orbitals.", "spin_orbit_coupling": "Its shift is that of self-consistent two-component PBE0, in a triple-zeta basis with spin–orbit core potentials on heavy atoms. A light degenerate radical has its first-order lowering instead, and a free F, Cl or Br atom has its hydride's shift plus that lowering (an atom's from the DFT code's built-in PBE atom)."}, "check_against_measurements": "This reaction counts as unchecked, as the check had too few cases like it. On 30 measured transition metals' bond enthalpies (nearly all to F, Cl or methyl, and none of them to Zr or Hf), ωB97M-V is off by a mean of 18 kJ/mol (4.8%), and passes the marks that were set beforehand.", "check_of_the_search": "Of 139 random reactions that were searched again, with 2.5 times the effort and other random starts, 0 of 263 species and 2 of 32 saddles came out over 4 kJ/mol lower. The largest fall in a barrier was 41 kJ/mol (13%). The reaction enthalpies moved by a mean of 0.1 kJ/mol (0.04%). That leaves out 1 whose repeat hadn't ended.", "doubts": ["Some of these results are doubtful; see the notes after them."], "products_less_reactants": {"enthalpy_at_298_K_kJ_per_mol": {"ωB97M-V": 330.5, "PBE0-D3(BJ)": 347.1, "r²SCAN-D4": 354.2, "ωB97M(2)": 351.3, "CCSD(T)": 356.2}, "agreement": "The 5 values agree on its sign. They span 26 kJ/mol, or 8% of ωB97M-V's.", "its_parts_kJ_per_mol": {"ωB97M-V electronic energy": 364.1, "spin–orbit shift": -31.7, "PBE0-D3(BJ) zero-point energy": -2.9, "heating to 298 K": 1.0}, "PBE0-D3(BJ)_entropy_at_298_K_J_per_mol_K": 125, "ωB97M-V_Gibbs_energy_at_1_bar_kJ_per_mol": {"298 K": 293, "500 K": 267, "700 K": 240}, "D3(BJ)_dispersion's_part_of_PBE0's_value_kJ_per_mol": 7.6}, "the_broken_bond_in_PBE0-D3(BJ)": {"ligand": "I", "distances_Å": {"Sc–I": 2.646}, "bond_order": 1.0, "relaxed_force_constant_N_per_m": 151, "ligand's_intrinsic_charge_e": -0.39, "ligand's_Bader_charge_e": -0.62, "electronic_energy_to_part_the_unrelaxed_fragments_kJ_per_mol": 383, "their_relaxation_afterwards_kJ_per_mol": {"the rest": -3, "the ligand": 0}}, "ceilings_on_the_rate": {"method": "A rough ceiling, as no path was searched: the equilibrium constant, times the rate at which the two products would rejoin if every collision of hard spheres 5 Å across did so, and at most kT/h. A barrier to rejoining, a change of spin or the need to line up makes the real rate lower, perhaps by powers of ten. It's the forward rate alone, in the high-pressure limit, so a small molecule at a reactor's pressure can be far slower, and a surface far faster. The rates aren't checked against measurements, and an error of 10 kJ/mol changes one 8-fold at 300 °C. The methods share their entropies, whose error can be tenfold too, and isn't in the spread.", "200 °C": {"log10_of_the_rate_per_s": {"ωB97M-V": -20.1, "PBE0-D3(BJ)": -22.0, "r²SCAN-D4": -22.8, "ωB97M(2)": -22.4, "CCSD(T)": -23.0}, "spread_across_methods_in_powers_of_ten": 2.8, "in_ωB97M-V": {"set_by": "the products' parting", "ΔH_kJ_per_mol": 330, "log10_of_the_prefactor_of_exp(−ΔH/RT)_per_s": 16.3}}, "300 °C": {"log10_of_the_rate_per_s": {"ωB97M-V": -13.8, "PBE0-D3(BJ)": -15.3, "r²SCAN-D4": -15.9, "ωB97M(2)": -15.7, "CCSD(T)": -16.1}, "spread_across_methods_in_powers_of_ten": 2.3, "in_ωB97M-V": {"set_by": "the products' parting", "ΔH_kJ_per_mol": 330, "log10_of_the_prefactor_of_exp(−ΔH/RT)_per_s": 16.3}}, "400 °C": {"log10_of_the_rate_per_s": {"ωB97M-V": -9.3, "PBE0-D3(BJ)": -10.6, "r²SCAN-D4": -11.1, "ωB97M(2)": -10.9, "CCSD(T)": -11.3}, "spread_across_methods_in_powers_of_ten": 2.0, "in_ωB97M-V": {"set_by": "the products' parting", "ΔH_kJ_per_mol": 329, "log10_of_the_prefactor_of_exp(−ΔH/RT)_per_s": 16.3}}}, "species": [{"species": "ScCl2I", "name": "dichloroiodoscandium", "formula": "Cl2ISc", "spin": "singlet", "starts_relaxed": {"by the learned potential": 16, "by DFT, until clearly higher": 3}, "in_PBE0-D3(BJ)": {"bonds_to_the_centre": [{"ligand": "Cl", "count": 2, "distances_Å": {"Sc–Cl": 2.264}, "bond_order": 0.96, "relaxed_force_constant_N_per_m": 223, "ligand's_intrinsic_charge_e": -0.43}, {"ligand": "I", "count": 1, "distances_Å": {"Sc–I": 2.646}, "bond_order": 1.0, "relaxed_force_constant_N_per_m": 151, "ligand's_intrinsic_charge_e": -0.39}], "angles_degrees": {"Cl–Sc–Cl": [119], "Cl–Sc–I": [120]}, "centre's_charge_e": {"intrinsic": 1.25, "Bader": 1.95}, "dipole_moment_D": 0.06, "highest_filled_level_eV": -8.07, "orbital_gap_eV": 4.84, "zero_point_energy_kJ_per_mol": 8.2, "entropy_at_298_K_J_per_mol_K": 356, "strongest_harmonic_infrared_bands_[cm⁻¹,km/mol]": [[246, 16], [429, 145], [480, 173]], "atoms_Å": "Sc 0.000 0.000 0.000; Cl 1.054 -1.319 -1.508; Cl -0.001 2.243 -0.300; I -1.216 -1.067 2.093"}}, {"species": "ScCl2", "name": "scandium dichloride", "formula": "Cl2Sc", "spin": "doublet", "⟨S²⟩_in_ωB97M-V": 0.751, "starts_relaxed": {"by the learned potential": 8, "by DFT, until clearly higher": 3}, "in_PBE0-D3(BJ)": {"bonds_to_the_centre": [{"ligand": "Cl", "count": 2, "distances_Å": {"Sc–Cl": 2.284}, "bond_order": 0.89, "relaxed_force_constant_N_per_m": 189, "ligand's_intrinsic_charge_e": -0.49}], "angles_degrees": {"Cl–Sc–Cl": [135]}, "centre's_charge_e": {"intrinsic": 0.98, "Bader": 1.46}, "centre's_intrinsic_spin_population": 1.03, "dipole_moment_D": 3.52, "highest_filled_level_eV": -5.46, "orbital_gap_eV": 2.85, "zero_point_energy_kJ_per_mol": 5.2, "entropy_at_298_K_J_per_mol_K": 300, "strongest_harmonic_infrared_bands_[cm⁻¹,km/mol]": [[350, 75], [462, 177]], "atoms_Å": "Sc 0.000 0.000 0.000; Cl 2.242 -0.283 -0.335; Cl -1.872 -0.150 -1.300"}}, {"species": "I", "name": "iodine atom", "formula": "I", "smiles": "[I]", "spin": "doublet", "⟨S²⟩_in_ωB97M-V": 0.753}], "notes_on_the_results": {"doubts": ["ωB97M-V's reaction energy is 26 kJ/mol below CCSD(T)'s 390 (both electronic), so the main value is unsure."]}, "run_times": ["search over shapes, conformers and spins, with the learned potential OrbMol-v2, 2 runs (3 to 4 atoms): 13 to 24 s each on 4 vCPUs (AMD EPYC).", "PBE0-D3(BJ) relaxations and vibrations, in the DFT code, 3 runs (1 to 4 atoms): 6 to 293 s each on 4 vCPUs (AMD EPYC).", "single points in four functionals, with PBE0's charges and bond orders, in the DFT code, 3 runs (1 to 4 atoms): 7 to 131 s each on 4 vCPUs (AMD EPYC).", "PBE0 single points without and with spin–orbit coupling, in the DFT code, 3 runs (1 to 4 atoms): 4 to 50 s each on 4 vCPUs (AMD EPYC).", "CCSD(T) in a triple-zeta basis, and MP2 in a quadruple-zeta one, in the DFT code (4 atoms): 29 s on 8 vCPUs (AMD EPYC).", "CCSD(T) in a triple-zeta basis, and MP2 in a quadruple-zeta one, in the DFT code, 2 runs (1 to 3 atoms): 5 to 61 s each on 4 vCPUs (AMD EPYC).", "PBE0-D3(BJ) single points of the two unrelaxed fragments, in the DFT code (3 atoms): 13 s on 4 vCPUs (AMD EPYC)."]}